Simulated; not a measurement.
{"formula": "NaLiCu2F8", "space_group": "I422", "property": "magnetic ground state among collinear orders", "method": {"name": "r²SCAN", "program": "dft", "known_error": "On insulators without a U in our tests, it told rightly whether a magnet has a net moment or is an antiferromagnet in 124 of 135, missed measured ordered moments by 0.4 μB on average, and gave an order to 9 of 22 that really have none. Its competing phases and elements may have used any of our builds. Put on one zero, their energies agreed within 0.13 meV per atom in nine of ten, but about one magnetic run in fifty ended in another state."}, "notes": ["In our tests on oxides and fluorides of Cu or Ag that is beyond divalent, the gap in r²SCAN was typically 45 to 65% narrower than HSE06's, which may itself be too wide."], "values": {"magnetic_order": "none", "kind_of_order_is_decided_in_this_method": true, "net_moment_μB_per_formula_unit": 0.0}, "structure": {"cell": {"a": 5.249, "c": 9.781}, "sites": [["Na", "2a", 0, 0, 0], ["Li", "2b", 0, 0, 0.5], ["Cu", "4d", 0, 0.5, 0.25], ["F", "16k", 0.1641, 0.324, 0.625]], "relaxed_in": "r²SCAN", "starting_structure": "a calculated one, made by putting other elements into a structure from the Materials Project or the Crystallography Open Database and relaxing it with the learned potential PET-OMat"}, "ground_state": {"method": "r²SCAN", "program": "dft", "energy_above_hull_meV_per_atom": 65}, "notes_on_the_results": {"notes": ["No moments survive from a start with parallel spins."]}}